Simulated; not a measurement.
{"formula": "Nb6Ni16Si7", "space_group": "Fm-3m", "property": "surface energy and work function", "of": {"face": "(1 0 0)", "termination": "half a plane of Si, with Nb at 0.51 Å beneath it as cut"}, "method": {"name": "r²SCAN on a slab", "program": "dft", "known_error": "In our r²SCAN tests, work functions were 0.2 eV too low on average and up to 0.7 (37 faces of 16 crystals), and five elements' mean surface energies within 21% of measurement; compounds' are untested."}, "notes": ["The slab has no spin, so any moment that Ni would take up at the face is left out.", "The surface stress is rough: in our test on one face of a metal, it went from 0.8 to 1.9 N/m with the mesh and the thickness.", "The cut leaves half of one plane on each side, and a face that ends in a whole plane can have very different values.", "The cut breaks 25.6 Ni–Ni (2.54 to 2.58 Å), 25.6 Ni–Si (2.28 to 2.48 Å), 12.8 Nb–Ni (2.72 Å) and 12.8 Nb–Si (2.84 Å) bonds per nm², for the two new faces together.", "The slab is bare and stoichiometric. A learned potential (PET-OMat) chose its cut and starting positions, from which r²SCAN relaxed it. A reconstruction may have been missed, and no other thickness was tried."], "structure": {"cell": {"a": 11.171}, "sites": [["Nb", "24e", 0.2953, 0, 0], ["Ni", "32f", 0.1167, 0.1167, 0.1167], ["Ni", "32f", 0.3317, 0.3317, 0.3317], ["Si", "4a", 0, 0, 0], ["Si", "24d", 0, 0.25, 0.25]], "relaxed_in": "r²SCAN", "starting_structure": "a calculated one from the Materials Project", "slab": {"atoms": 58, "thickness_A": 11.2, "surface_cell": {"a": 7.9, "b": 7.9, "gamma": 90.0}}}, "values": {"surface_energy_J_per_m2": 2.84, "work_function_eV": 4.86, "tensile_surface_stress_averaged_over_directions_N_per_m": 1.6, "outer_atoms_move_out_from_slab_middle_A": {"Si": -0.25}}, "ground_state": {"method": "r²SCAN", "program": "dft", "energy_above_hull_meV_per_atom": 0, "magnetic_order": "none"}, "notes_on_the_results": {"notes": ["Another cut of this face gives 2.81 J/m², as the mean of its two sides.", "Another cut of this face gives 2.85 J/m², as the mean of its two sides."]}, "run_times": {"this_property": ["The learned potential PET-OMat, first guess at the structure, which DFT may not use (29 atoms): 14 s on 4 vCPUs (Intel Xeon).", "The learned potential PET-OMat, screening and relaxations of candidate slabs, 4 runs: from 47 s (at most 112 atoms, 1 face) to 2.8 min (at most 147 atoms, 5 faces) on 16 vCPUs, summing to 5.7 min.", "r²SCAN relaxation in a fixed cell, 5 runs (cell with vacuum): from 35 s (58 atoms, 25 k-points, 4 steps) to 2.0 min (87 atoms, 20 k-points, 5 steps) on 16 vCPUs (AMD EPYC), summing to 5.6 min.", "r²SCAN single point, 8 runs: from 43 s (58 atoms, 49 k-points, cell with vacuum) to 1.9 min (29 atoms, 595 k-points) on 16 vCPUs (AMD EPYC), summing to 9.4 min.", "Together these used 5.5 vCPU-hours.", "These runs were for 5 cuts of its faces together."]}}